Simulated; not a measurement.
{"formula": "AgCuZnSnTe4", "space_group": "I-4", "property": "point defect", "of": {"defect": "Cr on Sn's site"}, "method": {"name": "r²SCAN+rVV10 supercell at one k-point, searched from several starting structures in PBEsol, corrected for its size, and set against HSE06's band edges", "program": "VASP 6.6.1, with our DFT code for the band edges and the permittivity, and pydefect 0.10.1 for the correction", "known_error": "Twenty-nine levels of Ti to Cu, nearly all in tetrahedral semiconductors, were 0.2 eV from measured ones on average, but both in gaps of over 3.5 eV were 0.8 too high; formation energies were 0.5 eV off for Schottky and Frenkel pairs, nearly all in halides, and a like calculation of neutral oxygen vacancies was 0.8 eV off; those tests had no host whose gap r²SCAN closes."}, "notes": ["Charges from +2 to −2 were calculated, in a supercell of 48 atoms whose images lie 11.6 Å apart. There, at one mean-value k-point, away from Γ, VASP relaxed 27 defect structures with PBEsol, and then, with r²SCAN+rVV10, the best at each charge that the defect held. A relaxation stops, often at its first step in the second functional, once it is predicted to gain under 4 meV more in the first or 8 meV in the second, and that gain is counted. One that runs out of steps may have up to 50 meV left. The size correction (after Kumagai and Oba) uses a static permittivity of 10.8 to 11.4 by axis, from our DFT code's perturbation theory with r²SCAN. That functional gives this crystal next to no gap, so the permittivity is a rough one, from a coarse k-mesh that avoids the points of high symmetry, and with the response to a field in HSE06.", "Where Cr has a partly filled d or f shell, its levels are less sure, since r²SCAN misplaces such a shell.", "The remaining notes are on the crystal's structure and ground state.", "r²SCAN+rVV10 puts Cu's and Ag's filled d levels too high, so such a compound's gap is typically 0.6 to 1.1 eV too narrow, and can close."], "caution": "Some of these results are doubtful; see the notes after them.", "structure": {"cell": {"a": 6.198, "c": 12.423}, "sites": [["Ag", "2a", 0, 0, 0], ["Cu", "2b", 0, 0, 0.5], ["Zn", "2c", 0, 0.5, 0.25], ["Sn", "2d", 0, 0.5, 0.75], ["Te", "8g", 0.2263, 0.2468, 0.3807]], "relaxed_in": "r²SCAN+rVV10", "starting_structure": "a calculated one from the Open Quantum Materials Database"}, "values": {"host_band_gap_eV": 0.44, "stable_charges": [0, -1], "transition_levels": [{"charges": "0/-1", "above_valence_band_eV": 0.42, "below_conduction_band_eV": 0.02}], "formation_energy_with_fermi_level_at_valence_band_top_eV": {"0": 1.22, "-1": 1.64, "-2": 2.52}, "formation_energy_with_fermi_level_in_mid_gap_eV": 1.22, "growth_for_these_energies": {"favours_the_defect": "most", "chemical_potentials_from_elements_at_0_K_eV": {"Cr": -1.29, "Sn": -0.71}, "in_equilibrium_with": ["the phases into which the crystal would decompose, in its place", "elemental Te", "solid Ag₂Te from the Materials Project", "solid AgSnTe₂ (structure by analogy)", "solid Cu₅Sn₂Te₇ from the Materials Project", "solid CuCr₂Te₄ from the Materials Project"]}, "unpaired_electrons": {"0": 2, "-1": 3}}, "ground_state": {"method": "r²SCAN+rVV10", "program": "our DFT code", "energy_above_hull_meV_per_atom": 26, "magnetic_order": "none"}, "notes_on_the_results": {"notes": ["Aligned by the mean electrostatic potential, HSE06's valence-band top lies 0.34 eV below r²SCAN+rVV10's, and its conduction-band bottom 0.12 eV above r²SCAN+rVV10's, whose bands overlap by 0.03 eV with the supercell's settings. Since its bands meet or nearly do, r²SCAN+rVV10's edges needn't be the same states as HSE06's, so whatever rests on them is rough. Spin–orbit coupling is left out, and may narrow that gap by up to a few tenths of an eV. Unless it is said below, a deep level stays put while those edges move, so its depth changes by that edge's shift.", "At a charge of 0, with two unpaired electrons and 72% of the atoms' spin on one Cr, it has 4 Te at 2.64 Å, where Sn had 4 Te at 2.80 Å. At a charge of −1, with three unpaired electrons and 82% of the atoms' spin on one Cr, it has 4 Te at 2.67 Å, where Sn had 4 Te at 2.80 Å.", "These energies put the crystal 26 meV per atom above its competing phases of other formulas, which is within the functional's error, so it is taken as level with them, which narrows the chemical potentials' range or fixes them.", "With the Fermi level at the valence-band top, the formation energy is 2.88 eV at a charge of +2. By these runs that charge is never stable, and in a larger cell the defect may not keep it.", "At a charge of −2, where it isn't stable, the last carriers may be the band's own, which only so small a cell holds near the defect. The level (0/−1) lies inside r²SCAN's own conduction band, and would leave the gap if it moved with that edge to HSE06's. The level (0/−1) lies so near the conduction-band bottom that the charge −1 may not be stable. Only the nearest neighbours are listed, so longer bonds may be left out."]}, "run_times": {"this_property": ["Our DFT code, r²SCAN single point, 2 runs (8 atoms): 9 s (36 k-points) and 49 s (432 k-points) on 4 vCPUs (Intel Xeon).", "Our DFT code, r²SCAN single point with band energies, 3 runs (8 atoms): from 30 s (75 k-points, bands at 4 k-points) to 54 s (200 k-points, bands at 143 k-points) on 4 vCPUs, summing to 1.9 min.", "Our DFT code, r²SCAN single point with band energies (8 atoms, 200 k-points, bands at 476 k-points): 4 s on one H100 GPU.", "Our DFT code, HSE06 single point with band energies, 2 runs (8 atoms, 75 k-points): 65 s (bands at 3 k-points) and 1.9 min (bands at 2 k-points) on 16 vCPUs (AMD EPYC).", "Our DFT code, HSE06 single point (8 atoms, 75 k-points): 60 s on 16 vCPUs (Intel Xeon 6975P-C).", "Our DFT code, r²SCAN DFPT permittivity and Born charges with their ground state, stopped by an error (8 atoms, 32 k-points): 11 s on 16 vCPUs (AMD EPYC).", "Our DFT code, HSE06 DFPT permittivity and Born charges with their ground state (8 atoms, 32 k-points): 26 min on 16 vCPUs (Intel Xeon 6975P-C).", "Our DFT code, r²SCAN DFPT Γ-point phonons with their ground state (8 atoms, 32 k-points): 63 min on 4 vCPUs (Intel Xeon 6975P-C).", "pydefect, finite-size charge corrections, 25 runs: 2 to 4 s each on 4 vCPUs (AMD EPYC), summing to 77 s.", "Its runs, timed or not, include those on the perfect crystal, and any on an element, but not those behind its hull of competing phases."]}}